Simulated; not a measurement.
{"formula": "Ba2MnTeO6", "space_group": "Fm-3m", "property": "refractive index and optical absorption", "method": {"name": "r²SCAN+U by independent particles, moved to HSE06's gap, without excitons, local fields, phonons or spin–orbit coupling", "program": "dft", "known_error": "We have no test on magnets, and in our tests on 54 other crystals with direct gaps over 1.2 eV, it missed the refractive index measured below the gap by 3% on average."}, "notes": ["In a magnet one shift for all transitions is crude, and those within an ion's own shell, which colour many such crystals, are missing. Its magnetic order, with its orbitals, has less symmetry than the given structure, and so adds to any difference between polarisations. Domains, or warmth, would average that part out. If p, d or f levels of Te form a band edge, spin–orbit coupling mixes them, which can brighten a weak or forbidden transition, though not one that parity forbids, and can shrink the spread between polarisations.", "The onsets share the error of HSE06's gap. In our tests on eight chalcogenides of divalent manganese, HSE06 missed the measured gap by 0.3 eV on average, and was about 1 eV too narrow in the one oxide.", "The remaining notes are on the crystal's structure and ground state.", "In our tests on oxides of divalent Mn or Ni, the gap in r²SCAN with a U was mostly too narrow, by up to 1.8 eV.", "r²SCAN+U can choose the wrong magnetic order, or give one to a crystal that really has none."], "caution": "Some of these results are doubtful; see the notes after them.", "values": {"refractive_index_at_long_wavelengths": 2.02, "electronic_permittivity": 4.09, "refractive_index_at_589_nm": 2.08, "abbe_number": null, "onset_of_direct_absorption_at_1_per_μm_eV": 3.48, "onset_above_band_gap_eV": 1.17, "onset_of_direct_absorption_at_10_per_μm_eV": 4.24, "direct_absorption_at_589_nm_per_μm": 0, "efficiency_of_an_ideal_solar_cell_0.5_μm_thick_by_direct_absorption_percent": 3.2}, "structure": {"cell": {"a": 8.232}, "sites": [["Ba", "8c", 0.25, 0.25, 0.25], ["Mn", "4a", 0, 0, 0], ["Te", "4b", 0.5, 0.5, 0.5], ["O", "24e", 0.264, 0, 0]], "relaxed_in": "r²SCAN+U (U = 1.7 eV on Mn)", "starting_structure": "a measured one from the Crystallography Open Database"}, "ground_state": {"method": "r²SCAN+U", "program": "dft", "energy_above_hull_meV_per_atom": 0, "magnetic_order": "antiferromagnetic"}, "notes_on_the_results": {"notes": ["Every transition is moved up by 0.76 eV, which makes the least direct gap 2.32 eV, as in HSE06. That is also its band gap.", "The transition across r²SCAN+U's least direct gap is forbidden or nearly so: its Kane energy 2|p|²/m is under 0.01 eV. The first transition at that point whose mean Kane energy is 1 eV or more lies 1.83 eV higher.", "Direct absorption that is under 1 per μm, but can still matter in a thick piece, begins at the least direct gap of 2.32 eV.", "Some polarisation reaches 1 per μm at 3.33 eV, and at 3.78 eV all of them do, a spread of 0.45 eV.", "Up to 9 eV, the mean ε₂, smoothed, has peaks of 2.8 at 4.5 eV, 1.2 at 6.2 eV and 2.7 at 6.9 eV.", "The mean index rises by 0.0484 from 656 to 486 nm, for an Abbe number of 22.3, which doesn't count, since the crystal absorbs at or near those wavelengths.", "Sunlight (AM1.5G) offers 8.7 mA/cm² above the band gap of 2.32 eV, of which a film 500 nm thick on a mirror, with no reflection at its front, absorbs 1.8. With only the radiative loss of a perfect absorber with that gap, a film's efficiency would be 3.2%.", "The order of its spins splits polarisations that the given structure makes alike, so the spread of the onsets is unsure, and the birefringence may owe something to that order."]}, "run_times": {"this_property": ["HSE06 single point (20 atoms, 32 k-points, spin-polarised): 85 s on 16 vCPUs (AMD EPYC).", "r²SCAN+U single point with independent-particle optics, 2 runs (20 atoms, 150 k-points, spin-polarised): 42 s (1 k-point for the optics, 59 empty bands) and 9.3 min (90 empty bands) on 16 vCPUs.", "Together these used 3.1 vCPU-hours."]}}